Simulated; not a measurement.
{"formula": "Cs2AgNbSe4", "space_group": "Fddd", "property": "effective masses", "method": {"name": "r²SCAN+rVV10 without spin–orbit coupling or phonons, as the bare bands' conductivity masses, averaged over each edge's carriers at 300 K", "program": "The DFT code and BoltzTraP2 26.3.1"}, "notes": ["A carrier's mass is the harmonic mean over directions.", "The distance to the next band is the least at one k-point, among the states within 0.1 eV of the edge.", "Coordinates of k are in the reciprocal axes of the conventional cell.", "The remaining notes are on the crystal's structure and ground state.", "r²SCAN+rVV10 puts Cu's and Ag's filled d levels too high, so such a compound's gap is typically 0.6 to 1.1 eV too narrow, and can close."], "caution": "Some of these results are doubtful; see the notes after them.", "structure": {"origin_choice": 2, "cell": {"a": 6.097, "b": 14.423, "c": 25.071}, "sites": [["Cs", "16g", 0.125, 0.125, 0.4442], ["Ag", "8a", 0.125, 0.125, 0.125], ["Nb", "8b", 0.125, 0.125, 0.625], ["Se", "32h", 0.0965, 0.2761, 0.9316]], "relaxed_in": "r²SCAN+rVV10", "starting_structure": "a measured one from the Crystallography Open Database"}, "values": {"electron_mass_mₑ": 3.3, "electron_masses_by_direction_mₑ": {"along a": 1.9, "along b": 4.2, "along c": 6.3}, "electron_density_of_states_mass_mₑ": 4.7, "effective_density_of_conduction_states_at_300_K_per_cm3": 2.5e+20, "conduction_bottom_at": "Γ", "distance_to_the_next_conduction_band_eV": 0.0, "hole_mass_mₑ": 1.7, "hole_masses_by_direction_mₑ": {"along a": 0.78, "along b": 2.7, "along c": 17}, "hole_density_of_states_mass_mₑ": 4.0, "effective_density_of_valence_states_at_300_K_per_cm3": 2e+20, "valence_top_at": "near k = (0.51, 0, 0.04)", "distance_to_the_next_valence_band_eV": 0.0}, "ground_state": {"method": "r²SCAN+rVV10", "program": "dft", "energy_above_hull_meV_per_atom": 0, "magnetic_order": "none"}, "notes_on_the_results": {"notes": ["With spin–orbit coupling the conduction bottom is at a point near k = (0, 0, 0.5), so the electrons' masses may differ from these."], "on_the_method": {"known_error": "We have no test on bands as narrow as its electrons', whose masses depend strongly on the functional, and whose real carriers often hop as small polarons, while in our tests the holes' masses of nine semiconductors were 13% off HSE06's."}}, "run_times": {"this_property": ["r²SCAN+rVV10 single point with band energies, 5 runs (16 atoms, 20 k-points): from 15 s (bands at 37 k-points) to 46 s (bands at 320 k-points) on 16 vCPUs (AMD EPYC), summing to 3.2 min.", "r²SCAN+rVV10 single point with band energies (16 atoms, 20 k-points, bands at 2 k-points): 17 s on 4 vCPUs (AMD EPYC).", "BoltzTraP2, band interpolation and Boltzmann transport (16 atoms, 11 bands, 414 irreducible k-points): 6 s on 4 vCPUs (Intel Xeon).", "Together these used 52 vCPU-minutes."]}}